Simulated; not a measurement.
{"formula": "CaMgP2O7", "space_group": "P-1", "property": "lattice thermal conductivity", "of": {"temperature_K": 600}, "method": {"name": "the phonons' Boltzmann equation with three-phonon, four-phonon and isotope scattering, and wave-like tunnelling between branches, on forces from r²SCAN", "program": "The DFT code, phono3py 4.13 and FourPhonon 1.3, with our own scripts for the force constants", "known_error": "In our test of r²SCAN near 300 K on 7 crystals with such strongly damped phonons, it was typically a factor of 1.4 from the measured value, and mostly too low."}, "notes": ["The crystal is taken as perfectly ordered, and any mixing of its elements on one kind of site, as in a solid solution, would usually lower the conductivity, and greatly if their masses differ widely.", "The conductivity is a mean over directions, for the perfect lattice as it is at 0 K, whether or not that survives to this temperature.", "The force constants were fitted to the forces in 142 randomly displaced supercells, with Born charges found by perturbation theory with r²SCAN.", "The strongest bonds set the cubic forces' share, which says little of a loosely held atom.", "The carriers' medians are weighted by the heat that each mode carries, and that of the free path needn't be the product of the other two. These medians follow whichever modes still carry the heat, so more scattering can raise them.", "Branches are counted from the lowest at each wavevector.", "The phonons' mesh has 343 wavevectors, and a listed mode's share of the heat is that of all its equivalent wavevectors together. The modes nearest Γ also stand for the longer waves that the mesh misses, so their shares, and those of the lowest frequencies, depend on the mesh. The four-phonon rates are sampled at random, so the lifetime and share of a mode that is scattered mostly that way can be far off.", "Tunnelling between branches is in the conductivity, and is left out of the shares of the heat and of the medians.", "An element's sites are numbered in the order in which the structure lists them.", "Wavevectors q are in the reciprocal axes of the conventional cell.", "The remaining notes are on the crystal's structure and ground state.", "The gap in r²SCAN is typically 20 to 30% too narrow, by our tests."], "caution": "Some of these results are doubtful; see the notes after them.", "structure": {"cell": {"a": 6.437, "b": 6.531, "c": 6.622, "alpha": 66.14, "beta": 87.03, "gamma": 82.52}, "sites": [["Ca", "2i", 0.14, 0.2313, 0.3203], ["Mg", "2i", 0.3512, 0.4017, 0.7251], ["P", "2i", 0.142, 0.7307, 0.2493], ["P", "2i", 0.3709, 0.8615, 0.8276], ["O", "2i", 0.029, 0.3949, 0.7828], ["O", "2i", 0.066, 0.8838, 0.3631], ["O", "2i", 0.2195, 0.8947, 0.0169], ["O", "2i", 0.2716, 0.7066, 0.7534], ["O", "2i", 0.3283, 0.5542, 0.3646], ["O", "2i", 0.3743, 0.1023, 0.6575], ["O", "2i", 0.4158, 0.244, 0.063]], "relaxed_in": "r²SCAN", "starting_structure": "a guess, made by putting other elements into another crystal's structure, and relaxing or resizing it with learned potentials"}, "values": {"conductivity_W_per_m_K": 1.6, "conductivity_by_axis_W_per_m_K": {"a": 1.6, "b": 1.8, "c": 1.5}, "principal_conductivities_W_per_m_K": [1.3, 1.7, 1.9], "isotopically_pure_conductivity_W_per_m_K": 1.6, "conductivity_in_100_nm_grains_W_per_m_K": 1.5, "conductivity_by_axis_within_one_100_nm_grain_W_per_m_K": {"a": 1.5, "b": 1.8, "c": 1.4}, "frequency_below_which_heat_is_carried_in_100_nm_grains_cm-1": {"50%": 104, "90%": 585}, "percent_of_heat_by_the_lowest_three_branches_in_100_nm_grains": 50, "lattice_thermal_diffusivity_mm2_per_s": 0.52, "isochoric_heat_capacity_MJ_per_m3_K": 3.11, "heat_carriers": {"median_free_path_nm": 2.0, "median_speed_km_per_s": 3.1, "median_lifetime_ps": 0.7, "percent_of_heat_capacity_that_carries_half_the_heat": 1.1}, "frequency_below_which_heat_is_carried_cm-1": {"50%": 85, "90%": 568}, "percent_of_heat_by_frequency_cm-1": {"0 to 200": 74, "200 to 400": 13, "400 to 600": 4, "600 to 800": 1, "800 to 1000": 1, "1000 to 1200": 5, "over 1200": 2}, "percent_of_heat_by_branch": {"1": 18, "2": 21, "3": 14, "4": 3, "5": 3, "6": 3, "7 to 66": 37}, "modes_that_carry_the_most_heat": [{"branch": 1, "at": "q = (1/7, 0, 0)", "equivalent_wavevectors": 2, "frequency_cm-1": 28, "speed_km_per_s": 3.9, "lifetime_ps": 11, "percent_of_heat": 3.5}, {"branch": 1, "at": "q = (0, 1/7, 0)", "equivalent_wavevectors": 2, "frequency_cm-1": 28, "speed_km_per_s": 3.5, "lifetime_ps": 10, "percent_of_heat": 2.6}, {"branch": 3, "at": "q = (1/7, 1/7, 0)", "equivalent_wavevectors": 2, "frequency_cm-1": 75, "speed_km_per_s": 7.3, "lifetime_ps": 2.5, "percent_of_heat": 2.5}, {"branch": 3, "at": "q = (0, 1/7, 0)", "equivalent_wavevectors": 2, "frequency_cm-1": 62, "speed_km_per_s": 7.4, "lifetime_ps": 2.2, "percent_of_heat": 2.5}, {"branch": 2, "at": "q = (0, 1/7, 0)", "equivalent_wavevectors": 2, "frequency_cm-1": 36, "speed_km_per_s": 4.4, "lifetime_ps": 6.0, "percent_of_heat": 2.5}, {"branch": 2, "at": "q = (1/7, 0, 0)", "equivalent_wavevectors": 2, "frequency_cm-1": 35, "speed_km_per_s": 4.6, "lifetime_ps": 4.8, "percent_of_heat": 2.1}, {"branch": 2, "at": "q = (0, 1/7, 1/7)", "equivalent_wavevectors": 2, "frequency_cm-1": 42, "speed_km_per_s": 5.1, "lifetime_ps": 3.2, "percent_of_heat": 1.8}, {"branch": 2, "at": "q = (1/7, 0, −1/7)", "equivalent_wavevectors": 2, "frequency_cm-1": 37, "speed_km_per_s": 3.6, "lifetime_ps": 7.1, "percent_of_heat": 1.7}], "heat_capacity_weighted_anharmonic_linewidth_percent_of_frequency": 6.5, "cubic_forces_at_classical_thermal_displacements_percent_of_harmonic": 18, "four_phonon_percent_of_heat_carrying_phonons_scattering": 22, "tunnelling_percent_of_conductivity": 49}, "ground_state": {"method": "r²SCAN", "program": "dft", "energy_above_hull_meV_per_atom": 0, "magnetic_order": "none"}, "notes_on_the_results": {"notes": ["The direction of the lowest principal value lies 35° from the normal to a and b.", "The conductivity would be 18% higher without four-phonon scattering, and unchanged in the relaxation-time approximation.", "Our own correction for the longest sound waves, which phono3py's mesh samples poorly, gives 7% of the conductivity.", "The grains' walls are taken to scatter every phonon. The conductivity in grains includes 0.78 W/(m K) of tunnelling, which was calculated again with the walls' scattering added to the modes' widths. The values by axis within one grain include tunnelling.", "Tunnelling isn't calculated again for the mean values without four-phonon scattering and with one isotope of each element, but is held at 0.78 W/(m K).", "By the fitted force constants, the lowest optical mode at Γ is 87 cm⁻¹, with 76% of its kinetic energy on Ca and 22% on O (11% on O1); and the lowest mode of the waves that double the cell, at q = (0, 1/2, 1/2), is 49 cm⁻¹, with 41% of its kinetic energy on O (16% on O1), 37% on Ca and 15% on P (11% on P1). A mode can be low because its atoms are heavy, so these shares needn't show which atom is held most loosely.", "At 600 K its phonons are strongly damped. Heat then also shifts their frequencies, which is left out, and can change the value by a third or more.", "A separate calculation of its harmonic spectrum, by frozen waves, found no imaginary mode at its own wavevectors."]}, "run_times": {"this_property": ["Drawing of randomly displaced supercells: 4 s on 4 vCPUs (Intel Xeon).", "r²SCAN single point, 112 runs: from 5 s (110 atoms, 2 k-points) to 21 s (110 atoms, 2×2×2 k-mesh) on 16 vCPUs (AMD EPYC), summing to 20 min.", "r²SCAN single point, 34 runs: from 14 s to 21 s (both of those: 66 atoms, 4 k-points) on 4 vCPUs (AMD EPYC), summing to 9.7 min.", "r²SCAN DFPT permittivity and Born charges with their ground state (22 atoms, 48 k-points, further k-points of its own for the field's response): 15 s on 16 vCPUs (AMD EPYC).", "phono3py and FourPhonon, phonon Boltzmann transport with three-phonon scattering and randomly sampled four-phonon processes, after a fit of force constants to given forces (22 atoms, 343 three-phonon q-points): 17 min on 16 vCPUs (AMD EPYC).", "Together these used 11 vCPU-hours."]}}